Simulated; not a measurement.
{"formula": "C10H12FeN6O2PdS4", "space_group": "P-1", "property": "electric field gradients and quadrupole couplings", "method": {"name": "r²SCAN+rVV10", "program": "dft", "known_error": "In our tests on 74 crystals, none a known magnet or with a U, 83 quadrupole couplings lay typically 10% from the measured ones, but small ones can be far off, and in four salts with nearly degenerate d orbitals Fe's Mössbauer splittings were mostly 1.6 to 3 times too large."}, "notes": ["The gradients are for atoms at rest. Vzz is the tensor's principal value of largest size. A coupling is the size of eQVzz/h, for the isotope's tabulated quadrupole moment Q (Stone, IAEA, INDC(NDS)-0833, 2021). A site's number counts its element's sites in the structure's order.", "The gradients are those of the magnetic state, whose order, uneven filling of the orbitals or slight distortion can give a site a gradient or an asymmetry that the structure's symmetry forbids. Where it makes a site's atoms differ, the largest is given. An NQR line leaves out the hyperfine field of that order, which would split it.", "Our tests had no ²H, and no ¹⁴N in a molecule. Where water or a CH₃, NH₃ or NH₄ group turns, a measured coupling is an average, and can be far smaller.", "The remaining notes are on the crystal's structure and ground state.", "Without a U, the gap in r²SCAN+rVV10 of a compound with moments on an open d shell can be several times too narrow.", "r²SCAN+rVV10 can choose the wrong magnetic order, or give one to a crystal that really has none."], "caution": "Some of these results are doubtful; see the notes after them.", "structure": {"cell": {"a": 7.306, "b": 7.803, "c": 8.214, "alpha": 90.89, "beta": 92.73, "gamma": 69.87}, "sites": [["Fe", "1a", 0, 0, 0], ["Pd", "1h", 0.5, 0.5, 0.5], ["C", "2i", 0.0147, 0.4263, 0.3509], ["C", "2i", 0.0167, 0.3245, 0.4888], ["C", "2i", 0.2853, 0.8932, 0.3241], ["C", "2i", 0.3004, 0.1841, 0.9176], ["C", "2i", 0.3597, 0.6885, 0.8396], ["O", "2i", 0.0967, 0.2095, 0.921], ["N", "2i", 0.0023, 0.3982, 0.6373], ["N", "2i", 0.1868, 0.9537, 0.2075], ["N", "2i", 0.2233, 0.8064, 0.884], ["H", "2i", 0.0267, 0.366, 0.2301], ["H", "2i", 0.0362, 0.2739, 0.8173], ["H", "2i", 0.0296, 0.1822, 0.4793], ["H", "2i", 0.3191, 0.314, 0.8929], ["H", "2i", 0.3664, 0.1345, 0.0369], ["H", "2i", 0.3701, 0.0851, 0.824], ["S", "2i", 0.4175, 0.8179, 0.4919], ["S", "2i", 0.4465, 0.4784, 0.2166]], "relaxed_in": "r²SCAN+rVV10", "starting_structure": "a measured one from the Crystallography Open Database"}, "values": {"sites": {"Fe": {"Vzz_1e21_V_per_m2": 15.5, "asymmetry": 0.32}, "Pd": {"Vzz_1e21_V_per_m2": null}, "C1": {"Vzz_1e21_V_per_m2": 3.21, "asymmetry": 0.68}, "C2": {"Vzz_1e21_V_per_m2": 3.15, "asymmetry": 0.65}, "C3": {"Vzz_1e21_V_per_m2": -3.03, "asymmetry": 0.22}, "C4": {"Vzz_1e21_V_per_m2": 4.51, "asymmetry": 0.05}, "C5": {"Vzz_1e21_V_per_m2": -2.98, "asymmetry": 0.19}, "O": {"Vzz_1e21_V_per_m2": -15.4, "asymmetry": 0.84, "isotope": "17O", "quadrupole_coupling_size_MHz": 9.56, "highest_NQR_line_MHz": 2.6}, "N1": {"Vzz_1e21_V_per_m2": -9.26, "asymmetry": 0.45, "Vzz_axis": "at 59° to its shortest bond (to C)", "isotope": "14N", "quadrupole_coupling_size_MHz": 4.58, "highest_NQR_line_MHz": 3.94}, "N2": {"Vzz_1e21_V_per_m2": -4.06, "asymmetry": 0.72, "Vzz_axis": "towards a neighbouring C", "isotope": "14N", "quadrupole_coupling_size_MHz": 2.0, "highest_NQR_line_MHz": 1.86}, "N3": {"Vzz_1e21_V_per_m2": -3.93, "asymmetry": 0.7, "Vzz_axis": "towards a neighbouring C", "isotope": "14N", "quadrupole_coupling_size_MHz": 1.94, "highest_NQR_line_MHz": 1.8}, "H1": {"Vzz_1e21_V_per_m2": 2.72, "asymmetry": 0.07, "isotope": "2H", "quadrupole_coupling_size_MHz": 0.188, "highest_NQR_line_MHz": 0.145}, "H2": {"Vzz_1e21_V_per_m2": 2.67, "asymmetry": 0.17, "isotope": "2H", "quadrupole_coupling_size_MHz": 0.185, "highest_NQR_line_MHz": 0.146}, "H3": {"Vzz_1e21_V_per_m2": 2.81, "asymmetry": 0.07, "isotope": "2H", "quadrupole_coupling_size_MHz": 0.194, "highest_NQR_line_MHz": 0.149}, "H4": {"Vzz_1e21_V_per_m2": 2.72, "asymmetry": 0.09, "isotope": "2H", "quadrupole_coupling_size_MHz": 0.188, "highest_NQR_line_MHz": 0.145}, "H5": {"Vzz_1e21_V_per_m2": 2.8, "asymmetry": 0.08, "isotope": "2H", "quadrupole_coupling_size_MHz": 0.193, "highest_NQR_line_MHz": 0.149}, "H6": {"Vzz_1e21_V_per_m2": 2.7, "asymmetry": 0.09, "isotope": "2H", "quadrupole_coupling_size_MHz": 0.187, "highest_NQR_line_MHz": 0.144}, "S1": {"Vzz_1e21_V_per_m2": 20.1, "asymmetry": 0.66, "isotope": "33S", "quadrupole_coupling_size_MHz": 33.8, "highest_NQR_line_MHz": 18.1}, "S2": {"Vzz_1e21_V_per_m2": 19.9, "asymmetry": 0.73, "isotope": "33S", "quadrupole_coupling_size_MHz": 33.4, "highest_NQR_line_MHz": 18.1}}}, "ground_state": {"method": "r²SCAN+rVV10", "program": "dft", "energy_above_hull_meV_per_atom": 281, "magnetic_order": "antiferromagnetic"}, "notes_on_the_results": {"notes": ["In 10²¹ V/m², Vzz comes out as −7.8 (asymmetry 0.22) at Pd. That isn't given as a value, since it's what is left of large parts that cancel, on which our codes have disagreed.", "By Löwdin's projections, N1's p orbital along the axis of Vzz holds 1.57 electrons, and the two across it 1.14 each on average; N2's p orbital along the axis of Vzz holds 1.46 electrons, and the two across it 1.23 each on average; N3's p orbital along the axis of Vzz holds 1.46 electrons, and the two across it 1.23 each on average. These counts move charge from anions to cations, so they compare only between sites with like neighbours, and to about 0.03 electron. In our tests such counts followed large changes of a gradient, but not always those of about 10%.", "Where the asymmetry is near 1, Vzz's sign and axis say little.", "The remaining notes are on the crystal's structure and ground state.", "Its volume ends 5% smaller than in the measured structure from which it began. The calculation leaves out thermal and zero-point expansion."]}, "run_times": {"this_property": ["r²SCAN+rVV10 single point with electric field gradients (72 atoms, 60 k-points, spin-polarised): 2.1 min on 16 vCPUs (AMD EPYC).", "r²SCAN+rVV10 single point (72 atoms, 60 k-points, spin-polarised): 2.5 min on 16 vCPUs (AMD EPYC).", "Together these used 73 vCPU-minutes."]}}